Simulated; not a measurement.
{"series": "TiF4* → TiF3* + F* on Al₃Ti(110)", "what_changes": "the layer that covers the face", "about": "These values are gathered from the members' own records, and the series may have further members that aren't given here. A pair of members is compared in the methods that have both. The methods disagree on it if two put it in opposite orders, each by more than any stated margin, and it's otherwise too close to tell if one is within that margin. Signs are counted likewise. A percentage is null where the mean size is within the margin. Agreement between methods doesn't show that they're right.", "quantities": [{"quantity": "the top above the free molecule, in eV", "methods_and_checks": ["Plane-wave PAW DFT. rev-vdW-DF2 made the structures and vibrations, from starts that learned potentials proposed, and r²SCAN+rVV10, optB88-vdW and RPBE are single points on those structures. optB88-vdW is close kin to rev-vdW-DF2, so their agreement shows little. RPBE has no dispersion, so it binds large fragments too weakly, to the slab and to each other. A star marks what is adsorbed. Energies are electronic, with no zero-point energy unless they say so. PET-MAD ran with D3 dispersion. A covered cell keeps its whole layer, and no barrier to getting through that is counted. Against 15 barriers of small molecules on Ru, Rh, Ir and NiAl, derived from measurements (three are those of functionals that match molecular beams, one of them RPBE), the mean absolute error was 0.41 eV (46% of the mean size) in rev-vdW-DF2, 0.50 (55%) in r²SCAN+rVV10, 0.35 (39%) in optB88-vdW and 0.16 (18%) in RPBE. On average rev-vdW-DF2 put the 7 from the gas 0.56 eV (77%) too low, the 5 splittings on the surface 0.29 eV (31%) too low and the 3 recombinations 0.28 eV (22%) too high. In rev-vdW-DF2, 29 differences between them of over 0.2 eV (0.87 on average) were 58% off, and 86% had the right sign. So rev-vdW-DF2 missed our pass mark (0.2 eV and 25%, with differences under 50% off and 85% right in sign). RPBE met it. Trends between faces are barely tested. No measured case had a halogen, a precursor or a large ligand, or was on Mo or a silicide. That check is of clean faces. Among spectators only two values were checked, water's binding among O on Ru and CO's barrier to burning among O on Rh (with 0.44 of a layer, against the measured 0.5), and the mean absolute error was 0.18 eV (20% of the mean size) in rev-vdW-DF2, 0.33 (37%) in r²SCAN+rVV10, 0.18 (21%) in optB88-vdW and 0.27 (30%) in RPBE. These are too few for a pass."], "members": [{"member": "none", "rev-vdW-DF2": -1.32, "r²SCAN+rVV10": -1.52, "optB88-vdW": -1.45, "RPBE": -0.31}, {"member": "CH3CH(CH2)CH3*, 5 in the cell, or 3.6 a nm² (CH3CH(CH2)CH3 is isobutyl, C4H9)", "note": "Its own record lists doubts. ", "rev-vdW-DF2": -0.61, "r²SCAN+rVV10": -1.08, "optB88-vdW": -0.81, "RPBE": 1.18}, {"member": "C2H5*, 8 in the cell, or 5.7 a nm²", "note": "Its own record lists doubts. ", "rev-vdW-DF2": 0.05, "r²SCAN+rVV10": -0.49, "optB88-vdW": -0.05, "RPBE": 2.15}, {"member": "CH3*, 10 in the cell, or 7.1 a nm²", "note": "Its own record lists doubts. ", "r²SCAN+rVV10": -0.8, "optB88-vdW": -0.15, "RPBE": 1.55}, {"member": "F*, 21 in the cell, or 15.0 a nm²", "note": "On the lowest proposed path DFT couldn't converge this step's saddle, so the barrier is only an estimate, which may be too high or too low. Its own record lists doubts. ", "rev-vdW-DF2": 2.24, "r²SCAN+rVV10": 2.14, "optB88-vdW": 1.88, "RPBE": 3.52}, {"member": "Al*, 24 in the cell, or 17.1 a nm²", "note": "The reactants are still whole on both sides of this saddle, so it only changes how they're bound. Its own record lists doubts.", "r²SCAN+rVV10": -0.64, "optB88-vdW": -0.5, "RPBE": 0.24}, {"member": "H*, 24 in the cell, or 17.1 a nm²", "note": "Its own record lists doubts. ", "rev-vdW-DF2": -0.59, "r²SCAN+rVV10": -1.09, "optB88-vdW": -0.7, "RPBE": 0.64}, {"member": "Ti*, 25 in the cell, or 17.9 a nm²", "note": "Its own record lists doubts.", "rev-vdW-DF2": -5.13, "r²SCAN+rVV10": -5.77, "optB88-vdW": -5.27, "RPBE": -3.87}]}]}